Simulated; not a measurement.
{"formula": "ZrVNi", "space_group": "Amm2", "property": "relaxed structure and formation energy", "method": {"name": "r²SCAN", "program": "dft", "known_error": "On magnetic metals in our tests, it missed measured formation enthalpies by 0.08 eV per atom and volumes by 2% on average. Its competing phases and elements may have used any of our builds. Put on one zero, their energies agreed within 0.13 meV per atom in nine of ten, but about one magnetic run in fifty ended in another state."}, "notes": ["A learned potential took the relaxation's first steps, and DFT finished it. No distortion of lower symmetry was looked for, except any that an order of spins or orbitals brings, so the crystal may be unstable against one.", "The hull is built from a list of measured and predicted phases of these elements, in the same method. Most of those were relaxed by a learned potential and then loosely by DFT, which in a few left the potential's cell as it was.", "In our tests the cohesive energies of 22 transition metals missed by 0.4 eV per atom on average, and a compound carries its elements' errors in proportion.", "The states at the Fermi level are averaged over about 0.1 eV.", "A label such as Zr1 counts that element's sites, in the structure's order.", "The formation energy is relative to ω-Zr (lower in r²SCAN than its usual form), bcc V and ferromagnetic fcc Ni.", "Our list of phases has no other structure of this formula, so none was compared.", "The relaxed crystal is itself among the listed phases, one from the Materials Project.", "r²SCAN can give a metal moments that are too large, or that the real one lacks, and can choose the wrong order."], "values": {"formation_energy_eV_per_atom": -0.226, "energy_above_hull_meV_per_atom": 77, "cohesive_energy_eV_per_atom": 5.23, "band_gap_eV": 0.0, "states_at_fermi_level_per_eV_per_atom": 0.99, "unenhanced_sommerfeld_coefficient_mJ_per_K2_per_mol_of_atoms": 2.34, "density_g_per_cm3": 7.29, "volume_Å3_per_atom": 15.25, "magnetic_order": "ferrimagnetic", "kind_of_order_is_decided_in_this_method": true, "net_moment_μB_per_formula_unit": 0.23, "dimensions_of_bonding": 3, "is_polar": true, "nearest_neighbours_Å": {"V–Ni": 2.4, "V–V": 2.43, "Zr–Ni": 2.8}, "neighbours": {"Zr1": "5 Ni (2 at 2.85, 2 at 2.94 and 1 at 2.97 Å), 7 V (2 at 2.99, 1 at 3.01 and 4 at 3.03 Å) and 4 Zr (1 at 3.06, 2 at 3.09 and 1 at 3.31 Å)", "Zr2": "7 Ni at 2.80 to 3.07 Å, 5 V (3 at 2.96 and 2 at 3.02 Å) and 4 Zr (1 at 3.02, 1 at 3.06 and 2 at 3.09 Å)", "V1 and V3": "4 V at 2.43 to 2.60 Å, 2 Ni at 2.57 to 2.60 Å and 6 Zr at 2.96 to 3.03 Å [icosahedron]", "V2": "6 Ni (2 at 2.40, 2 at 2.48 and 2 at 2.55 Å) and 6 Zr (4 at 2.96 and 2 at 3.01 Å) [icosahedron]", "Ni1": "4 V (1 at 2.40, 2 at 2.57 and 1 at 2.60 Å), 2 Ni at 2.56 Å and 6 Zr at 2.90 to 2.99 Å [icosahedron]", "Ni2": "2 V at 2.48 and 2.55 Å, 4 Ni (1 at 2.51 and 3 at 2.56 Å) and 6 Zr (2 at 2.80, 2 at 2.85 and 2 at 3.07 Å) [icosahedron]"}, "lowest_mixture_of_other_formulas": [{"formula": "ZrNi", "space_group": "Cmcm", "share_of_atoms": 0.667, "formation_energy_eV_per_atom": -0.456, "structure_is_from": "the Materials Project"}, {"formula": "V", "share_of_atoms": 0.333}], "energy_above_that_mixture_meV_per_atom": 77}, "structure": {"cell": {"a": 8.303, "b": 5.075, "c": 8.686}, "sites": [["Zr", "4c", 0.1991, 0, 0], ["Zr", "4c", 0.3181, 0, 0.3331], ["V", "2a", 0, 0, 0.4865], ["V", "2b", 0.5, 0, 0.8058], ["V", "4d", 0, 0.2485, 0.2467], ["Ni", "4c", 0.2538, 0, 0.6616], ["Ni", "4e", 0.5, 0.2473, 0.0616]], "relaxed_in": "r²SCAN", "before_relaxation": {"source": "a calculated one from the Alexandria database", "space_group": "Amm2", "cell": {"a": 8.391, "b": 5.079, "c": 8.687}, "sites": [["Zr", "4c", 0.1948, 0, 0], ["Zr", "4c", 0.318, 0, 0.3346], ["V", "2a", 0, 0, 0.4889], ["V", "2b", 0.5, 0, 0.8098], ["V", "4d", 0, 0.246, 0.2489], ["Ni", "4c", 0.254, 0, 0.6638], ["Ni", "4e", 0.5, 0.2459, 0.0645]]}}, "run_times": {"relaxation_and_ground_state": ["The learned potential PET-OMat, first guess at the structure, which DFT may not use (12 atoms): 10 s on 4 vCPUs (AMD EPYC).", "r²SCAN single point (12 atoms, 48 k-points, spin-polarised): 83 s on 4 vCPUs (AMD EPYC).", "r²SCAN relaxation, 3 runs: from 11 s (12 atoms, 216 k-points, 6 steps) to 82 s (24 atoms, 108 k-points, spin-polarised, 5 steps) on 16 vCPUs (AMD EPYC), summing to 2.1 min.", "r²SCAN single point, 7 runs (12 atoms): from 14 s (180 k-points, light settings) to 41 s (180 k-points, spin-polarised, light settings) on 4 vCPUs (AMD EPYC), summing to 3.6 min.", "r²SCAN single point, 13 runs (spin-polarised): from 21 s (12 atoms, 180 k-points, light settings) to 92 s (24 atoms, 96 k-points, light settings) on 16 vCPUs (AMD EPYC), summing to 10 min.", "r²SCAN single point with band energies (12 atoms, 480 k-points, bands at 200 k-points, spin-polarised): 87 s on 16 vCPUs (Intel Xeon).", "Together these used 4.0 vCPU-hours."]}}